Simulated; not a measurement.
{"formula": "YScIr", "space_group": "C2/m", "property": "plasma frequency and Fermi velocity", "method": {"name": "r²SCAN", "program": "The DFT code and BoltzTraP2 26.3.1", "known_error": "In our tests on 28 metals, its plasma frequencies missed the measured ones by 13% in the median and were mostly too high, most of all in the magnets Fe and FeSn, at 1.7 and 2.6 times the measured."}, "notes": ["BoltzTraP2 interpolated the bands from 1145 irreducible k-points. The sums over the Fermi surface are at 300 K, without spin–orbit coupling. The plasma frequency is Drude's, unscreened. All electrons are taken to have one mean free path λ, which isn't calculated. Correlations that make electrons heavier are left out."], "caution": "The crystal's structure or ground state is in some doubt; see the notes after the results.", "values": {"plasma_frequency_eV": 2.41, "rms_fermi_velocity_1e5_m_per_s": 2.41, "resistivity_times_mean_free_path_1e-16_ohm_m2": 22.7, "lowest_plasma_frequency_eV": 2.2, "highest_plasma_frequency_eV": 2.67, "resistivity_times_mean_free_path_along_best_axis_1e-16_ohm_m2": 19.4, "resistivity_times_mean_free_path_along_worst_axis_1e-16_ohm_m2": 24.9}, "structure": {"cell": {"a": 6.252, "b": 6.078, "c": 7.177, "beta": 95.13}, "sites": [["Y", "4i", 0.235, 0, 0.3674], ["Sc", "4g", 0, 0.2551, 0], ["Ir", "4i", 0.2129, 0, 0.7732]], "relaxed_in": "r²SCAN", "starting_structure": "a calculated one from the Alexandria database"}, "ground_state": {"method": "r²SCAN", "program": "dft", "energy_above_hull_meV_per_atom": 82, "magnetic_order": "none"}, "notes_on_the_results": {"notes": ["The plasma frequency is 2.67 eV along [101], 2.33 along b and 2.20 at 8° from [10−1], with a root mean square of 2.41. On their own k-mesh, these sums have 0.86 states per eV and atom at the Fermi level.", "The resistivity times λ is 19.4 × 10⁻¹⁶ Ω m² along [101], 24.7 along b and 24.9 at 9° from [10−1], with a harmonic mean of 22.7.", "The remaining notes are on the crystal's structure and ground state.", "The crystal lies 82 meV per atom above another structure of this formula, one built by analogy with a form of CeIrAl, in space group Pnma."]}, "run_times": {"this_property": ["r²SCAN single point with band energies (6 atoms, 324 k-points, bands at 164 k-points): 37 s on 4 vCPUs (Intel Xeon).", "r²SCAN single point with band energies, 4 runs (6 atoms, 324 k-points): from 8 s (bands at 1,145 k-points) to 23 s (bands at 320 k-points) on 16 vCPUs, summing to 55 s.", "BoltzTraP2, band interpolation and Boltzmann transport, 3 runs (6 atoms, 5 bands): from 3 s (424 irreducible k-points) to 9 s (1,145 irreducible k-points) on 4 vCPUs (Intel Xeon), summing to 16 s.", "Together these used 18 vCPU-minutes."]}}